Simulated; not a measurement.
{"formula": "PbFe12O19", "space_group": "P6_3/mmc", "property": "a calculation that gave no result", "of": "relaxed structure and ground state", "method": {"name": "BEEF-vdW", "program": "VASP 6.6.1", "in_general": "The crystal is relaxed with density functional theory in VASP, a plane-wave PAW code, using BEEF-vdW, a nonlocal van der Waals functional that was trained on molecules, solids and surfaces, with spin. DFT starts from a learned potential's guess (PET-MAD or PET-OMat) where that lies near the starting structure, and from the starting structure too where the guess goes far. A few collinear magnetic orders are tried wherever a moment survives, and the relaxation keeps the starting symmetry unless such an order lowers it. All this is at 0 K, for perfectly ordered crystals, without zero-point energy, spin–orbit coupling or a Hubbard U. VASP gives the energies, forces and stresses, and our own optimiser moves the atoms and the cell, with the stress corrected for the finite cutoff."}, "notes": ["Its times may leave out other runs that it had begun."], "structure": {"relaxed_in": null, "starting_structure": "a calculated one from the Materials Project", "before_relaxation": {"space_group": "P6_3/mmc", "cell": {"a": 5.966, "c": 23.222}, "sites": [["Pb", "2c", "1/3", "2/3", 0.25], ["Fe", "2a", 0, 0, 0], ["Fe", "2b", 0, 0, 0.25], ["Fe", "4f", "1/3", "2/3", 0.5269], ["Fe", "4f", "1/3", "2/3", 0.6909], ["Fe", "12k", 0.1678, 0.3356, 0.1085], ["O", "4e", 0, 0, 0.1522], ["O", "4f", "1/3", "2/3", 0.0562], ["O", "6h", 0.8174, 0.6348, 0.25], ["O", "12k", 0.1518, 0.3036, 0.5505], ["O", "12k", 0.4976, 0.9952, 0.1498]]}}, "notes_on_the_results": {"notes": ["It was stopped before it finished."]}, "run_times": {"this_calculation": ["The learned potential PET-OMat, first guess at the structure, which DFT may not use (64 atoms): 9 s on 4 vCPUs (Intel Xeon).", "VASP, BEEF-vdW single point (64 atoms, 9 k-points, spin-polarised, light settings): 18 min on 32 vCPUs (AMD EPYC).", "The learned potential PET-OMat, finite-difference Hessian to precondition DFT's relaxation (64 atoms): 13 s on 4 vCPUs (Intel Xeon).", "VASP, BEEF-vdW relaxation, unfinished (64 atoms, 50 k-points, spin-polarised): 10 h on 32 vCPUs (AMD EPYC).", "Together these used 330 vCPU-hours."]}}